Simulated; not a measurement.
{"material": "HfC on Si(001)", "family": "metallic compounds on silicon and germanium", "design": {"semiconductor": "Si", "face": "(001)", "contact": "HfC"}, "name": "HfC on Si(001)", "semiconductor": "Si", "semiconductor_face": "(001)", "contact": "HfC", "contact_structure": "rock salt", "contact_space_group": "Fm-3m", "spin": "none, so any magnetic order is left out", "terminating_element": null, "segregated_element": null, "method": "Periodic cells of alternating semiconductor and contact, each with two interfaces and its own orientation of the contact, which takes the strain. The learned potential PET-MAD chose each cell's endings and arrangement. Our DFT code then relaxed all but the semiconductor's middle in r²SCAN (PAW, 480 eV). A barrier joins r²SCAN's Fermi level to the bulk's HSE06 band edges through the electrostatic potential in that middle, with spin–orbit coupling in the valence edge. It and the interface energy are means of the cell's two interfaces. The interface energy is against the bulk semiconductor and the strained contact, whose strain energy is the learned potential's, at the chemical potentials given, and against the pure element for any added atoms. A relaxation has settled once its forces are under 0.12 eV/Å and the next step promises under 0.03 eV, or once they are under 0.35 eV/Å and two steps have gained under 0.03 eV.", "check_against_measurements": {"summary": "This method failed its comparison with measurements on such contacts. Against published barriers of 12 compound contacts on Si and Ge, half of them sputtered nitrides and most with one reading, it was 0.30 eV off (root mean square). The difference between two contacts was 0.36 eV off, which is worse than the 0.26 eV of predicting none, and had the right sign in only 7 of 18 pairs that differ by 0.2 eV or more. Three of the nitrides, including the worst miss, had an amorphous layer at the interface, which the calculation lacks, but it fails without them too. SiGe and interface energies are unchecked. So these values are this method's, and aren't known to be a real contact's.", "properties": {}}, "notes": ["every interface is clean and at 0 K; the search lets the outer 3 to 4 Å of each crystal mix, which for a reactive metal can take up most or all of the contact, as that may be only 11 Å thick", "the search is short and can miss the lowest arrangement, and the barriers have no image lowering or band bending", "the k-mesh is shifted to leave out the zone's centre, so states at a band's very edge aren't sampled; a negative barrier means that the Fermi level lies in the band, and its size is rough", "VASP supplied the band edges' small steps from the k-mesh to the true extrema, and the spin–orbit shift"], "caution": "Some of these results are doubtful; see the notes after them.", "electron_barrier_eV": 0.36, "hole_barrier_eV": 0.76, "hse06_band_gap_eV": 1.12, "interface_energy_J_per_m2": 1.49, "values_are": "means over the cells", "cells_without_a_result": 0, "barrier_standard_error_eV": 0.07, "barrier_standard_error_is": "from the 0.14 eV by which such a contact's cells usually scatter", "chemical_potentials_against_the_elements_eV": {"Si": 0.0, "Hf": -1.14, "C": -1.14}, "cells": [{"contact_face": "(110)", "contact_strains_percent": [1.5, -4.3], "area_angstrom2": 88.8, "formula": "C42Hf49Si107", "electron_barrier_eV": 0.44, "hole_barrier_eV": 0.68, "interface_energy_J_per_m2": 1.56, "k_mesh": [4, 2, 1], "largest_force_eV_per_angstrom": 0.068, "relaxation_settled": true, "thickest_mixed_layer_angstrom": 0.7, "contact_atoms": 91, "contact_atoms_over_3.6_angstrom_from_the_semiconductors": 51, "structure_from_the_learned_potential": {"lattice_angstrom": [[7.693, 0.0, 0.0], [0.0, 11.539, 0.0], [3.592, 0.611, 37.007]], "species": ["Hf", "Hf", "Hf", "Hf", "Hf", "C", "C", "Hf", "C", "C", "C", "C", "Hf", "Hf", "Hf", "Hf", "Hf", "C", "Hf", "Si", "Si", "Si", "Si", "Si", "Si", "Si", "Si", "Si", "Si", "Si", "Si", "Si", "Si", "Si", "Si", "Si", "Si", "Si", "Si", "Si", "Si", "Si", "Si", "Si", "Si", "Si", "Si", "Si", "Si", "Si", "Si", "Si", "Si", "Si", "Si", "Si", "Si", "Si", "Si", "Si", "Si", "Si", "Si", "Si", "Si", "Si", "Si", "Si", "Si", "Si", "Si", "Si", "Si", "Si", "Si", "Si", "Si", "Si", "Si", "Si", "Si", "Si", "Si", "Si", "Si", "Si", "Si", "Si", "Si", "Si", "Si", "Si", "Si", "Si", "Si", "Si", "Si", "Si", "Si", "Si", "Si", "Si", "Si", "Si", "Si", "Si", "Si", "Si", "Si", "Si", "Si", "Si", "Si", "Si", "Si", "Si", "Si", "Si", "Si", "Si", "Si", "Hf", "Si", "Si", "Si", "Si", "Si", "C", "C", "Hf", "C", "Hf", "Hf", "C", "Hf", "Hf", "Hf", "C", "C", "C", "C", "C", "C", "C", "Hf", "Hf", "Hf", "Hf", "Hf", "Hf", "C", "C", "C", "C", "C", "C", "Hf", "Hf", "Hf", "Hf", "Hf", "Hf", "C", "C", "C", "C", "C", "C", "Hf", "Hf", "Hf", "Hf", "Hf", "Hf", "C", "C", "C", "C", "C", "C", "Hf", "Hf", "Hf", "Hf", "Hf", "Hf", "C", "C", "C", "C", "C", "C", "Hf", "Hf", "Hf", "Hf", "Hf", "Hf"], "cartesian_positions_angstrom": [[4.044, 1.677, -14.699], [1.455, 3.569, -14.706], [6.5, 5.509, -14.656], [1.45, 9.349, -14.578], [6.631, 11.276, -14.548], [5.279, 3.586, -14.537], [0.192, 1.673, -14.526], [3.97, 7.381, -14.506], [2.74, 11.309, -14.45], [2.72, 5.446, -14.456], [0.147, 7.369, -14.444], [5.306, 9.326, -14.327], [6.654, 2.754, -13.001], [1.517, 0.928, -12.927], [6.543, 8.185, -12.894], [4.059, 10.472, -12.877], [1.375, 6.206, -12.898], [5.253, 6.387, -12.806], [4.012, 4.412, -12.815], [2.366, 8.532, -12.234], [0.421, 10.223, -12.095], [4.279, 1.592, -11.989], [6.618, 5.279, -11.933], [1.368, 3.575, -11.906], [6.42, 0.39, -11.745], [3.975, 6.964, -11.546], [3.953, 9.211, -10.421], [0.028, 2.087, -10.4], [7.633, 6.473, -10.101], [7.655, 8.952, -10.112], [3.847, 2.74, -10.037], [3.844, 5.214, -9.944], [2.015, 9.439, -8.967], [1.903, 1.951, -8.931], [5.76, 9.576, -8.869], [5.837, 2.116, -8.878], [1.846, 5.751, -8.824], [5.772, 5.832, -8.728], [1.954, 11.473, -7.632], [5.773, 0.06, -7.612], [1.828, 3.815, -7.476], [1.949, 7.658, -7.445], [5.724, 7.751, -7.4], [5.849, 3.906, -7.395], [3.858, 0.001, -6.19], [3.825, 3.854, -6.147], [3.828, 7.692, -6.065], [0.016, -0.005, -6.206], [0.014, 3.847, -6.038], [0.0, 7.692, -6.11], [3.846, 1.923, -4.76], [3.846, 5.77, -4.76], [3.846, 9.616, -4.76], [0.0, 1.923, -4.76], [0.0, 5.77, -4.76], [0.0, 9.616, -4.76], [5.77, 9.616, -3.4], [5.77, 1.923, -3.4], [5.77, 5.77, -3.4], [1.923, 9.616, -3.4], [1.923, 1.923, -3.4], [1.923, 5.77, -3.4], [5.77, 11.539, -2.04], [5.77, 3.846, -2.04], [5.77, 7.693, -2.04], [1.923, 11.539, -2.04], [1.923, 3.846, -2.04], [1.923, 7.693, -2.04], [0.0, 7.693, -0.68], [0.0, 0.0, -0.68], [0.0, 3.846, -0.68], [3.846, 7.693, -0.68], [3.846, 0.0, -0.68], [3.846, 3.846, -0.68], [0.0, 9.616, 0.68], [0.0, 1.923, 0.68], [0.0, 5.77, 0.68], [3.846, 9.616, 0.68], [3.846, 1.923, 0.68], [3.846, 5.77, 0.68], [1.923, 5.77, 2.04], [1.923, 9.616, 2.04], [1.923, 1.923, 2.04], [5.77, 5.77, 2.04], [5.77, 9.616, 2.04], [5.77, 1.923, 2.04], [1.923, 7.693, 3.4], [1.923, 11.539, 3.4], [1.923, 3.846, 3.4], [5.77, 7.693, 3.4], [5.77, 11.539, 3.4], [5.77, 3.846, 3.4], [3.846, 3.846, 4.76], [3.846, 7.693, 4.76], [3.846, 0.0, 4.76], [0.0, 3.846, 4.76], [0.0, 7.693, 4.76], [0.0, 0.0, 4.76], [3.85, 5.759, 6.1], [3.901, 9.608, 6.176], [3.825, 1.932, 6.047], [7.608, 5.782, 6.106], [7.707, 9.596, 6.162], [7.666, 1.93, 6.154], [1.876, 5.768, 7.348], [1.979, 1.967, 7.443], [5.655, 1.949, 7.453], [1.956, 9.591, 7.528], [5.718, 5.768, 7.554], [5.833, 9.522, 7.607], [5.838, 0.025, 8.77], [2.316, 7.566, 8.752], [1.775, 3.914, 8.762], [2.064, 0.062, 8.828], [5.534, 3.835, 8.889], [5.922, 7.572, 9.084], [0.097, 0.731, 9.906], [7.521, 3.442, 10.062], [0.399, 7.392, 10.084], [3.55, 4.499, 10.177], [3.993, 11.241, 10.211], [2.424, 9.082, 10.916], [5.094, 7.184, 11.344], [0.032, 5.385, 11.455], [5.057, 1.366, 11.575], [7.455, 10.743, 11.585], [2.477, 3.003, 11.625], [3.716, 8.012, 12.356], [6.264, 6.141, 12.434], [7.603, 2.163, 12.539], [1.206, 9.988, 12.546], [2.494, 6.1, 12.538], [5.046, 4.15, 12.603], [6.284, 0.326, 12.65], [5.036, 9.954, 12.662], [2.482, 0.347, 12.696], [7.573, 8.086, 12.669], [3.807, 2.198, 12.712], [3.748, 5.131, 14.107], [6.371, 3.24, 14.118], [1.202, 7.065, 14.14], [3.749, 10.91, 14.202], [1.192, 1.287, 14.207], [6.287, 8.995, 14.218], [2.462, 8.987, 14.251], [5.022, 7.075, 14.266], [7.576, 5.2, 14.282], [7.601, 10.92, 14.347], [5.057, 1.282, 14.354], [2.521, 3.167, 14.353], [6.331, 0.327, 15.923], [6.317, 6.108, 15.83], [3.76, 2.263, 15.9], [1.204, 9.935, 15.884], [3.744, 8.023, 15.854], [1.181, 4.197, 15.84], [7.603, 8.038, 15.905], [7.615, 2.273, 15.884], [5.028, 9.941, 15.919], [2.471, 6.106, 15.862], [5.048, 4.189, 15.885], [2.474, 0.32, 15.932], [3.754, 10.906, 17.555], [3.754, 5.148, 17.502], [1.196, 1.295, 17.535], [6.316, 8.986, 17.543], [1.188, 7.067, 17.519], [6.323, 3.225, 17.51], [5.033, 7.074, 17.539], [5.046, 1.292, 17.567], [2.473, 8.984, 17.558], [7.605, 5.155, 17.532], [2.473, 3.228, 17.55], [7.608, 10.904, 17.574], [1.192, 9.947, 19.233], [1.187, 4.188, 19.171], [6.333, 0.324, 19.221], [3.749, 8.028, 19.215], [6.309, 6.113, 19.181], [3.759, 2.258, 19.188], [2.47, 6.112, 19.152], [2.478, 0.333, 19.195], [7.594, 8.034, 19.197], [5.041, 4.192, 19.134], [7.611, 2.258, 19.144], [5.038, 9.948, 19.198], [6.313, 8.992, 20.904], [6.332, 3.222, 20.813], [3.748, 10.915, 20.899], [1.152, 7.085, 20.869], [3.754, 5.149, 20.826], [1.218, 1.286, 20.876], [7.592, 5.152, 20.809], [7.612, 10.912, 20.867], [5.029, 7.066, 20.838], [2.486, 3.229, 20.798], [5.048, 1.299, 20.83], [2.464, 8.99, 20.864]]}, "structure_relaxed_in_r2scan": {"lattice_angstrom": [[7.693, 0.0, 0.0], [0.0, 11.539, 0.0], [3.661, 0.6, 37.053]], "species": ["Hf", "Hf", "Hf", "Hf", "Hf", "C", "C", "Hf", "C", "C", "C", "C", "Hf", "Hf", "Hf", "Hf", "Hf", "C", "Hf", "Si", "Si", "Si", "Si", "Si", "Si", "Si", "Si", "Si", "Si", "Si", "Si", "Si", "Si", "Si", "Si", "Si", "Si", "Si", "Si", "Si", "Si", "Si", "Si", "Si", "Si", "Si", "Si", "Si", "Si", "Si", "Si", "Si", "Si", "Si", "Si", "Si", "Si", "Si", "Si", "Si", "Si", "Si", "Si", "Si", "Si", "Si", "Si", "Si", "Si", "Si", "Si", "Si", "Si", "Si", "Si", "Si", "Si", "Si", "Si", "Si", "Si", "Si", "Si", "Si", "Si", "Si", "Si", "Si", "Si", "Si", "Si", "Si", "Si", "Si", "Si", "Si", "Si", "Si", "Si", "Si", "Si", "Si", "Si", "Si", "Si", "Si", "Si", "Si", "Si", "Si", "Si", "Si", "Si", "Si", "Si", "Si", "Si", "Si", "Si", "Si", "Si", "Hf", "Si", "Si", "Si", "Si", "Si", "C", "C", "Hf", "C", "Hf", "Hf", "C", "Hf", "Hf", "Hf", "C", "C", "C", "C", "C", "C", "C", "Hf", "Hf", "Hf", "Hf", "Hf", "Hf", "C", "C", "C", "C", "C", "C", "Hf", "Hf", "Hf", "Hf", "Hf", "Hf", "C", "C", "C", "C", "C", "C", "Hf", "Hf", "Hf", "Hf", "Hf", "Hf", "C", "C", "C", "C", "C", "C", "Hf", "Hf", "Hf", "Hf", "Hf", "Hf", "C", "C", "C", "C", "C", "C", "Hf", "Hf", "Hf", "Hf", "Hf", "Hf"], "cartesian_positions_angstrom": [[3.999, 1.674, -14.712], [1.4, 3.558, -14.739], [6.442, 5.516, -14.704], [1.412, 9.339, -14.611], [6.584, 11.265, -14.574], [5.242, 3.6, -14.562], [0.144, 1.676, -14.558], [3.918, 7.367, -14.536], [2.698, 11.303, -14.467], [2.658, 5.431, -14.474], [0.073, 7.366, -14.498], [5.259, 9.334, -14.36], [6.637, 2.772, -13.018], [1.492, 0.957, -12.936], [6.498, 8.181, -12.946], [4.01, 10.465, -12.909], [1.286, 6.196, -12.952], [5.187, 6.405, -12.828], [3.966, 4.4, -12.858], [2.371, 8.455, -12.33], [0.359, 10.228, -12.144], [4.325, 1.55, -11.993], [6.535, 5.309, -11.96], [1.342, 3.568, -11.894], [6.478, 0.439, -11.696], [3.992, 6.967, -11.469], [3.972, 9.211, -10.422], [0.06, 2.086, -10.369], [7.616, 6.477, -10.137], [7.681, 8.952, -10.134], [3.864, 2.693, -10.021], [3.84, 5.168, -9.927], [2.035, 9.443, -8.971], [1.927, 1.922, -8.89], [5.777, 9.59, -8.888], [5.858, 2.11, -8.856], [1.831, 5.728, -8.833], [5.769, 5.836, -8.73], [1.978, 11.46, -7.612], [5.799, 0.056, -7.6], [1.821, 3.806, -7.468], [1.951, 7.648, -7.462], [5.731, 7.765, -7.409], [5.848, 3.91, -7.39], [3.878, -0.002, -6.181], [3.822, 3.86, -6.151], [3.831, 7.692, -6.073], [0.032, -0.007, -6.199], [0.011, 3.847, -6.031], [0.005, 7.69, -6.118], [3.846, 1.923, -4.76], [3.846, 5.77, -4.76], [3.846, 9.616, -4.76], [0.0, 1.923, -4.76], [0.0, 5.77, -4.76], [0.0, 9.616, -4.76], [5.77, 9.616, -3.4], [5.77, 1.923, -3.4], [5.77, 5.77, -3.4], [1.923, 9.616, -3.4], [1.923, 1.923, -3.4], [1.923, 5.77, -3.4], [5.77, 11.539, -2.04], [5.77, 3.846, -2.04], [5.77, 7.693, -2.04], [1.923, 11.539, -2.04], [1.923, 3.846, -2.04], [1.923, 7.693, -2.04], [0.0, 7.693, -0.68], [0.0, 0.0, -0.68], [0.0, 3.846, -0.68], [3.846, 7.693, -0.68], [3.846, 0.0, -0.68], [3.846, 3.846, -0.68], [0.0, 9.616, 0.68], [0.0, 1.923, 0.68], [0.0, 5.77, 0.68], [3.846, 9.616, 0.68], [3.846, 1.923, 0.68], [3.846, 5.77, 0.68], [1.923, 5.77, 2.04], [1.923, 9.616, 2.04], [1.923, 1.923, 2.04], [5.77, 5.77, 2.04], [5.77, 9.616, 2.04], [5.77, 1.923, 2.04], [1.923, 7.693, 3.4], [1.923, 11.539, 3.4], [1.923, 3.846, 3.4], [5.77, 7.693, 3.4], [5.77, 11.539, 3.4], [5.77, 3.846, 3.4], [3.846, 3.846, 4.76], [3.846, 7.693, 4.76], [3.846, 0.0, 4.76], [0.0, 3.846, 4.76], [0.0, 7.693, 4.76], [0.0, 0.0, 4.76], [3.83, 5.758, 6.104], [3.892, 9.611, 6.16], [3.821, 1.936, 6.051], [7.586, 5.787, 6.11], [7.714, 9.594, 6.16], [7.652, 1.932, 6.158], [1.852, 5.776, 7.353], [1.962, 1.977, 7.44], [5.645, 1.948, 7.474], [1.967, 9.592, 7.525], [5.687, 5.754, 7.563], [5.813, 9.526, 7.58], [5.855, 0.004, 8.758], [2.334, 7.566, 8.749], [1.749, 3.923, 8.758], [2.072, 0.069, 8.817], [5.524, 3.829, 8.929], [5.87, 7.6, 9.056], [0.116, 0.688, 9.943], [7.523, 3.56, 10.138], [0.345, 7.531, 10.016], [3.507, 4.507, 10.185], [4.006, 11.257, 10.211], [2.423, 9.086, 10.924], [5.144, 7.291, 11.365], [0.077, 5.562, 11.394], [5.079, 1.388, 11.544], [7.466, 10.666, 11.559], [2.445, 2.958, 11.636], [3.719, 8.014, 12.385], [6.267, 6.149, 12.436], [7.608, 2.102, 12.502], [1.231, 9.995, 12.567], [2.528, 6.119, 12.573], [5.052, 4.126, 12.6], [6.293, 0.294, 12.649], [5.068, 9.949, 12.676], [2.496, 0.346, 12.726], [7.607, 8.089, 12.664], [3.822, 2.189, 12.717], [3.772, 5.115, 14.115], [6.408, 3.241, 14.088], [1.224, 7.058, 14.168], [3.77, 10.905, 14.231], [1.215, 1.269, 14.218], [6.316, 8.988, 14.254], [2.487, 8.986, 14.261], [5.058, 7.087, 14.291], [7.585, 5.204, 14.274], [7.611, 10.912, 14.353], [5.062, 1.253, 14.356], [2.544, 3.155, 14.373], [6.345, 0.322, 15.932], [6.34, 6.09, 15.836], [3.78, 2.261, 15.903], [1.218, 9.931, 15.903], [3.774, 8.008, 15.868], [1.201, 4.186, 15.837], [7.622, 8.043, 15.91], [7.631, 2.261, 15.894], [5.048, 9.933, 15.941], [2.481, 6.102, 15.884], [5.065, 4.179, 15.916], [2.485, 0.299, 15.954], [3.773, 10.897, 17.567], [3.782, 5.137, 17.508], [1.214, 1.286, 17.546], [6.336, 8.979, 17.558], [1.209, 7.057, 17.53], [6.343, 3.215, 17.521], [5.048, 7.064, 17.557], [5.069, 1.281, 17.578], [2.485, 8.976, 17.564], [7.622, 5.142, 17.545], [2.49, 3.21, 17.567], [7.622, 10.9, 17.579], [1.208, 9.935, 19.239], [1.205, 4.178, 19.171], [6.349, 0.318, 19.223], [3.77, 8.02, 19.212], [6.334, 6.104, 19.184], [3.778, 2.244, 19.196], [2.48, 6.102, 19.158], [2.497, 0.322, 19.204], [7.61, 8.024, 19.199], [5.055, 4.178, 19.147], [7.63, 2.244, 19.164], [5.054, 9.939, 19.204], [6.33, 8.985, 20.91], [6.354, 3.211, 20.83], [3.771, 10.903, 20.913], [1.168, 7.065, 20.865], [3.779, 5.136, 20.827], [1.237, 1.28, 20.889], [7.612, 5.126, 20.811], [7.632, 10.905, 20.861], [5.047, 7.049, 20.831], [2.504, 3.214, 20.804], [5.062, 1.288, 20.839], [2.486, 8.974, 20.852]]}}, {"contact_face": "(110)", "contact_strains_percent": [1.5, -4.3], "area_angstrom2": 88.8, "formula": "C43Hf50Si106", "electron_barrier_eV": 0.34, "hole_barrier_eV": 0.78, "interface_energy_J_per_m2": 1.51, "rough_electron_barriers_at_the_semiconductors_upper_and_lower_faces_from_the_field_in_its_middle_eV": [0.44, 0.25], "k_mesh": [6, 2, 1], "largest_force_eV_per_angstrom": 0.039, "relaxation_settled": true, "thickest_mixed_layer_angstrom": 0.9, "contact_atoms": 93, "contact_atoms_over_3.6_angstrom_from_the_semiconductors": 53, "structure_from_the_learned_potential": {"lattice_angstrom": [[3.846, 3.846, 0.0], [-11.539, 11.539, 0.0], [5.968, -3.176, 37.437]], "species": ["Hf", "Hf", "Hf", "Hf", "Hf", "Hf", "C", "C", "C", "C", "C", "C", "Hf", "Hf", "C", "Hf", "Hf", "Hf", "Hf", "C", "Si", "Si", "Si", "Si", "Si", "Hf", "Si", "Si", "Si", "Si", "Si", "Si", "Si", "Si", "Si", "Si", "Si", "Si", "Si", "Si", "Si", "Si", "Si", "Si", "Si", "Si", "Si", "Si", "Si", "Si", "Si", "Si", "Si", "Si", "Si", "Si", "Si", "Si", "Si", "Si", "Si", "Si", "Si", "Si", "Si", "Si", "Si", "Si", "Si", "Si", "Si", "Si", "Si", "Si", "Si", "Si", "Si", "Si", "Si", "Si", "Si", "Si", "Si", "Si", "Si", "Si", "Si", "Si", "Si", "Si", "Si", "Si", "Si", "Si", "Si", "Si", "Si", "Si", "Si", "Si", "Si", "Si", "Si", "Si", "Si", "Si", "Si", "Si", "Si", "Si", "Si", "Si", "Si", "Si", "Si", "Si", "Si", "Si", "Si", "Si", "Si", "Si", "Hf", "Si", "Si", "Si", "Si", "Si", "C", "C", "Hf", "C", "Hf", "Hf", "C", "Hf", "Hf", "C", "Hf", "C", "C", "C", "Hf", "C", "C", "C", "Hf", "Hf", "Hf", "Hf", "Hf", "C", "C", "C", "C", "C", "C", "Hf", "Hf", "Hf", "Hf", "Hf", "Hf", "C", "C", "C", "C", "C", "C", "Hf", "Hf", "Hf", "Hf", "Hf", "Hf", "C", "C", "C", "C", "C", "C", "Hf", "Hf", "Hf", "Hf", "Hf", "Hf", "C", "C", "C", "C", "C", "C", "Hf", "Hf", "Hf", "Hf", "Hf", "Hf"], "cartesian_positions_angstrom": [[-4.986, 7.819, -14.658], [0.777, 2.021, -14.646], [-8.226, 8.424, -14.602], [-7.645, 12.959, -14.599], [-2.533, 2.706, -14.622], [-1.77, 7.167, -14.622], [-2.12, 4.922, -14.508], [-5.328, 5.583, -14.504], [-11.13, 11.337, -14.462], [1.073, 4.289, -14.454], [-4.717, 10.042, -14.428], [-7.926, 10.678, -14.373], [-3.717, 5.219, -13.009], [-3.033, 9.836, -12.964], [-0.328, 6.902, -12.95], [2.637, 3.95, -12.914], [-9.512, 11.063, -12.875], [-0.531, 4.652, -12.874], [-6.36, 10.302, -12.816], [-9.246, 13.27, -12.806], [0.578, 2.184, -11.991], [-7.551, 12.943, -11.916], [-4.408, 7.712, -11.886], [-4.343, 11.912, -11.753], [-2.698, 2.884, -11.774], [-1.644, 7.307, -11.173], [-3.904, 9.665, -10.393], [-7.827, 9.882, -10.38], [-3.975, 5.751, -10.371], [0.049, 5.297, -10.201], [0.064, 1.166, -9.961], [-7.701, 14.106, -9.918], [-5.84, 9.673, -9.017], [-1.997, 9.616, -8.916], [-1.96, 5.79, -8.899], [1.928, 5.621, -8.821], [-9.567, 9.747, -8.79], [-9.604, 13.431, -8.695], [-5.806, 7.737, -7.584], [-1.935, 3.809, -7.574], [-5.749, 11.561, -7.568], [-1.942, 7.701, -7.5], [1.881, 3.813, -7.358], [-9.516, 11.551, -7.337], [-7.692, 7.696, -6.161], [-7.591, 11.542, -6.08], [-3.845, 3.844, -6.155], [-3.885, 7.699, -6.16], [-11.52, 11.532, -6.086], [-0.065, 3.849, -6.101], [-7.693, 9.616, -4.76], [-7.693, 13.462, -4.76], [-3.846, 5.77, -4.76], [-3.846, 9.616, -4.76], [0.0, 1.923, -4.76], [0.0, 5.77, -4.76], [-5.77, 5.77, -3.4], [-5.77, 9.616, -3.4], [-1.923, 1.923, -3.4], [-1.923, 5.77, -3.4], [-9.616, 9.616, -3.4], [-9.616, 13.462, -3.4], [-5.77, 7.693, -2.04], [-5.77, 11.539, -2.04], [-1.923, 3.846, -2.04], [-1.923, 7.693, -2.04], [-9.616, 11.539, -2.04], [1.923, 3.846, -2.04], [-3.846, 3.846, -0.68], [-3.846, 7.693, -0.68], [-11.539, 11.539, -0.68], [0.0, 3.846, -0.68], [-7.693, 7.693, -0.68], [-7.693, 11.539, -0.68], [-3.846, 5.77, 0.68], [-3.846, 9.616, 0.68], [0.0, 1.923, 0.68], [0.0, 5.77, 0.68], [-7.693, 9.616, 0.68], [-7.693, 13.462, 0.68], [-1.923, 1.923, 2.04], [-1.923, 5.77, 2.04], [-9.616, 9.616, 2.04], [-9.616, 13.462, 2.04], [-5.77, 5.77, 2.04], [-5.77, 9.616, 2.04], [-1.923, 3.846, 3.4], [-1.923, 7.693, 3.4], [-9.616, 11.539, 3.4], [1.923, 3.846, 3.4], [-5.77, 7.693, 3.4], [-5.77, 11.539, 3.4], [-11.539, 11.539, 4.76], [0.0, 3.846, 4.76], [-7.693, 7.693, 4.76], [-7.693, 11.539, 4.76], [-3.846, 3.846, 4.76], [-3.846, 7.693, 4.76], [0.021, 1.943, 6.131], [0.068, 5.779, 6.097], [-7.698, 9.601, 6.16], [-7.716, 13.459, 6.125], [-3.835, 5.762, 6.119], [-3.929, 9.609, 6.11], [-1.994, 9.574, 7.384], [-1.839, 5.762, 7.422], [-5.807, 13.402, 7.485], [-1.879, 2.012, 7.503], [1.924, 1.984, 7.52], [-5.8, 9.533, 7.596], [-1.941, 7.675, 8.75], [-9.626, 11.514, 8.792], [1.931, 3.972, 8.869], [-5.839, 7.51, 8.884], [-1.85, 3.942, 8.898], [-5.808, 11.495, 8.941], [-3.88, 4.501, 9.99], [-3.832, 6.956, 10.014], [0.043, 0.05, 10.23], [-7.831, 11.293, 10.3], [0.06, 4.189, 10.314], [-3.871, 11.029, 10.323], [-5.792, 13.04, 11.31], [0.716, 2.187, 11.293], [-8.495, 13.412, 11.345], [-6.821, 8.646, 11.954], [-0.278, 7.135, 11.977], [-3.586, 7.918, 12.114], [-1.886, 7.561, 12.939], [-7.611, 13.281, 12.963], [-4.743, 10.406, 13.011], [-2.646, 3.061, 13.038], [0.857, 4.642, 13.062], [-5.48, 5.938, 13.089], [-8.362, 8.799, 13.065], [-2.321, 5.285, 13.12], [-7.93, 11.043, 13.112], [0.584, 2.365, 13.097], [-11.201, 11.686, 13.13], [2.518, 4.308, 14.548], [-0.703, 4.958, 14.578], [-9.599, 11.375, 14.593], [-1.038, 2.702, 14.629], [-3.193, 10.078, 14.625], [-3.878, 5.605, 14.644], [-6.375, 10.71, 14.624], [-6.094, 12.977, 14.67], [-9.322, 13.62, 14.689], [-0.359, 7.21, 14.785], [-6.812, 8.504, 14.786], [-3.495, 7.83, 14.82], [-5.137, 8.161, 16.312], [-1.953, 7.52, 16.341], [-8.337, 8.803, 16.307], [0.613, 2.388, 16.28], [-7.705, 13.296, 16.291], [-2.604, 3.026, 16.319], [-5.467, 5.936, 16.366], [-2.274, 5.264, 16.372], [-4.824, 10.394, 16.334], [-11.234, 11.689, 16.339], [-8.019, 11.063, 16.337], [0.929, 4.623, 16.331], [-3.219, 10.083, 17.98], [-3.865, 5.593, 17.988], [-6.424, 10.726, 17.958], [2.538, 4.314, 17.941], [-9.634, 11.369, 17.942], [-0.667, 4.95, 17.965], [-3.544, 7.842, 18.022], [-0.344, 7.196, 18.014], [-6.742, 8.48, 17.998], [-9.314, 13.613, 17.958], [-6.101, 12.972, 17.968], [-0.988, 2.71, 17.959], [-5.147, 8.157, 19.647], [-1.943, 7.513, 19.662], [-8.35, 8.802, 19.623], [0.619, 2.394, 19.615], [-7.708, 13.292, 19.61], [-2.592, 3.031, 19.645], [-5.466, 5.912, 19.626], [-2.267, 5.272, 19.623], [-4.826, 10.408, 19.6], [-11.238, 11.694, 19.586], [-8.029, 11.047, 19.593], [0.938, 4.64, 19.586], [-3.222, 10.077, 21.292], [-3.864, 5.585, 21.333], [-6.439, 10.726, 21.286], [2.54, 4.326, 21.268], [-9.64, 11.37, 21.272], [-0.667, 4.957, 21.315], [-3.55, 7.822, 21.283], [-0.341, 7.198, 21.298], [-6.757, 8.499, 21.258], [-9.304, 13.63, 21.215], [-6.113, 12.949, 21.253], [-0.973, 2.716, 21.244]]}, "structure_relaxed_in_r2scan": {"lattice_angstrom": [[3.846, 3.846, 0.0], [-11.539, 11.539, 0.0], [6.002, -3.198, 37.488]], "species": ["Hf", "Hf", "Hf", "Hf", "Hf", "Hf", "C", "C", "C", "C", "C", "C", "Hf", "Hf", "C", "Hf", "Hf", "Hf", "Hf", "C", "Si", "Si", "Si", "Si", "Si", "Hf", "Si", "Si", "Si", "Si", "Si", "Si", "Si", "Si", "Si", "Si", "Si", "Si", "Si", "Si", "Si", "Si", "Si", "Si", "Si", "Si", "Si", "Si", "Si", "Si", "Si", "Si", "Si", "Si", "Si", "Si", "Si", "Si", "Si", "Si", "Si", "Si", "Si", "Si", "Si", "Si", "Si", "Si", "Si", "Si", "Si", "Si", "Si", "Si", "Si", "Si", "Si", "Si", "Si", "Si", "Si", "Si", "Si", "Si", "Si", "Si", "Si", "Si", "Si", "Si", "Si", "Si", "Si", "Si", "Si", "Si", "Si", "Si", "Si", "Si", "Si", "Si", "Si", "Si", "Si", "Si", "Si", "Si", "Si", "Si", "Si", "Si", "Si", "Si", "Si", "Si", "Si", "Si", "Si", "Si", "Si", "Si", "Hf", "Si", "Si", "Si", "Si", "Si", "C", "C", "Hf", "C", "Hf", "Hf", "C", "Hf", "Hf", "C", "Hf", "C", "C", "C", "Hf", "C", "C", "C", "Hf", "Hf", "Hf", "Hf", "Hf", "C", "C", "C", "C", "C", "C", "Hf", "Hf", "Hf", "Hf", "Hf", "Hf", "C", "C", "C", "C", "C", "C", "Hf", "Hf", "Hf", "Hf", "Hf", "Hf", "C", "C", "C", "C", "C", "C", "Hf", "Hf", "Hf", "Hf", "Hf", "Hf", "C", "C", "C", "C", "C", "C", "Hf", "Hf", "Hf", "Hf", "Hf", "Hf"], "cartesian_positions_angstrom": [[-5.046, 7.854, -14.664], [0.754, 2.054, -14.676], [-8.26, 8.445, -14.642], [-7.686, 13.01, -14.641], [-2.57, 2.738, -14.647], [-1.798, 7.184, -14.633], [-2.163, 4.96, -14.525], [-5.366, 5.605, -14.517], [-11.16, 11.372, -14.49], [1.05, 4.32, -14.477], [-4.75, 10.075, -14.463], [-7.974, 10.703, -14.384], [-3.762, 5.22, -13.024], [-3.098, 9.893, -12.994], [-0.337, 6.92, -12.966], [2.602, 3.984, -12.945], [-9.543, 11.141, -12.927], [-0.552, 4.691, -12.866], [-6.423, 10.328, -12.816], [-9.252, 13.321, -12.858], [0.578, 2.198, -12.004], [-7.524, 12.96, -11.955], [-4.345, 7.728, -11.914], [-4.403, 11.813, -11.627], [-2.68, 2.909, -11.8], [-1.619, 7.317, -11.122], [-3.806, 9.663, -10.363], [-7.804, 9.817, -10.333], [-3.962, 5.803, -10.387], [0.036, 5.336, -10.211], [0.05, 1.13, -9.986], [-7.681, 14.056, -9.927], [-5.79, 9.634, -9.024], [-1.927, 9.628, -8.858], [-1.99, 5.786, -8.867], [1.914, 5.616, -8.835], [-9.553, 9.709, -8.775], [-9.612, 13.41, -8.712], [-5.776, 7.747, -7.54], [-1.932, 3.793, -7.575], [-5.745, 11.528, -7.562], [-1.937, 7.696, -7.483], [1.879, 3.801, -7.377], [-9.531, 11.534, -7.343], [-7.688, 7.695, -6.154], [-7.598, 11.537, -6.085], [-3.838, 3.838, -6.152], [-3.871, 7.705, -6.138], [-11.529, 11.529, -6.092], [-0.062, 3.847, -6.104], [-7.693, 9.616, -4.76], [-7.693, 13.462, -4.76], [-3.846, 5.77, -4.76], [-3.846, 9.616, -4.76], [0.0, 1.923, -4.76], [0.0, 5.77, -4.76], [-5.77, 5.77, -3.4], [-5.77, 9.616, -3.4], [-1.923, 1.923, -3.4], [-1.923, 5.77, -3.4], [-9.616, 9.616, -3.4], [-9.616, 13.462, -3.4], [-5.77, 7.693, -2.04], [-5.77, 11.539, -2.04], [-1.923, 3.846, -2.04], [-1.923, 7.693, -2.04], [-9.616, 11.539, -2.04], [1.923, 3.846, -2.04], [-3.846, 3.846, -0.68], [-3.846, 7.693, -0.68], [-11.539, 11.539, -0.68], [0.0, 3.846, -0.68], [-7.693, 7.693, -0.68], [-7.693, 11.539, -0.68], [-3.846, 5.77, 0.68], [-3.846, 9.616, 0.68], [0.0, 1.923, 0.68], [0.0, 5.77, 0.68], [-7.693, 9.616, 0.68], [-7.693, 13.462, 0.68], [-1.923, 1.923, 2.04], [-1.923, 5.77, 2.04], [-9.616, 9.616, 2.04], [-9.616, 13.462, 2.04], [-5.77, 5.77, 2.04], [-5.77, 9.616, 2.04], [-1.923, 3.846, 3.4], [-1.923, 7.693, 3.4], [-9.616, 11.539, 3.4], [1.923, 3.846, 3.4], [-5.77, 7.693, 3.4], [-5.77, 11.539, 3.4], [-11.539, 11.539, 4.76], [0.0, 3.846, 4.76], [-7.693, 7.693, 4.76], [-7.693, 11.539, 4.76], [-3.846, 3.846, 4.76], [-3.846, 7.693, 4.76], [0.03, 1.94, 6.12], [0.069, 5.775, 6.105], [-7.69, 9.601, 6.154], [-7.707, 13.462, 6.098], [-3.837, 5.761, 6.125], [-3.924, 9.609, 6.113], [-1.993, 9.58, 7.4], [-1.847, 5.743, 7.433], [-5.808, 13.425, 7.458], [-1.864, 1.984, 7.5], [1.948, 1.963, 7.482], [-5.796, 9.539, 7.596], [-1.947, 7.667, 8.754], [-9.6, 11.522, 8.785], [1.992, 3.916, 8.835], [-5.859, 7.522, 8.905], [-1.829, 3.909, 8.903], [-5.847, 11.53, 8.89], [-3.872, 4.455, 10.007], [-3.844, 6.924, 10.033], [0.075, 0.029, 10.245], [-7.829, 11.323, 10.319], [0.13, 4.151, 10.243], [-3.915, 11.09, 10.314], [-5.793, 13.015, 11.311], [0.719, 2.179, 11.296], [-8.511, 13.42, 11.367], [-6.819, 8.651, 11.967], [-0.306, 7.063, 11.988], [-3.573, 7.925, 12.13], [-1.886, 7.601, 12.998], [-7.616, 13.286, 12.996], [-4.732, 10.408, 12.999], [-2.656, 3.097, 13.074], [0.829, 4.66, 13.045], [-5.5, 5.942, 13.129], [-8.368, 8.809, 13.076], [-2.316, 5.302, 13.141], [-7.947, 11.058, 13.118], [0.577, 2.372, 13.119], [-11.226, 11.686, 13.131], [2.505, 4.32, 14.56], [-0.709, 4.977, 14.604], [-9.622, 11.388, 14.612], [-1.051, 2.71, 14.637], [-3.201, 10.088, 14.639], [-3.88, 5.62, 14.666], [-6.396, 10.718, 14.632], [-6.093, 12.987, 14.674], [-9.345, 13.634, 14.702], [-0.366, 7.222, 14.803], [-6.811, 8.518, 14.801], [-3.484, 7.825, 14.84], [-5.142, 8.18, 16.331], [-1.956, 7.535, 16.364], [-8.333, 8.812, 16.314], [0.61, 2.4, 16.302], [-7.706, 13.303, 16.306], [-2.606, 3.039, 16.338], [-5.465, 5.949, 16.398], [-2.271, 5.27, 16.4], [-4.834, 10.406, 16.357], [-11.245, 11.7, 16.36], [-8.029, 11.082, 16.363], [0.918, 4.634, 16.349], [-3.222, 10.098, 17.999], [-3.87, 5.602, 18.006], [-6.427, 10.744, 17.976], [2.533, 4.326, 17.957], [-9.638, 11.38, 17.955], [-0.672, 4.959, 17.983], [-3.545, 7.854, 18.038], [-0.338, 7.202, 18.034], [-6.753, 8.494, 18.017], [-9.325, 13.627, 17.978], [-6.116, 12.987, 17.989], [-0.989, 2.714, 17.98], [-5.148, 8.173, 19.659], [-1.948, 7.528, 19.675], [-8.351, 8.821, 19.639], [0.617, 2.4, 19.637], [-7.708, 13.303, 19.629], [-2.598, 3.038, 19.661], [-5.472, 5.923, 19.635], [-2.261, 5.278, 19.638], [-4.835, 10.425, 19.614], [-11.244, 11.705, 19.608], [-8.042, 11.061, 19.612], [0.942, 4.645, 19.612], [-3.222, 10.092, 21.303], [-3.861, 5.596, 21.352], [-6.432, 10.746, 21.304], [2.529, 4.332, 21.295], [-9.638, 11.379, 21.307], [-0.677, 4.966, 21.329], [-3.554, 7.831, 21.274], [-0.34, 7.202, 21.301], [-6.757, 8.525, 21.266], [-9.307, 13.645, 21.236], [-6.123, 12.957, 21.268], [-0.973, 2.714, 21.259]]}}, {"contact_face": "(111)", "contact_strains_percent": [-0.5, -4.3], "area_angstrom2": 44.4, "formula": "C25Hf30Si45", "electron_barrier_eV": 0.44, "hole_barrier_eV": 0.68, "interface_energy_J_per_m2": 1.65, "rough_electron_barriers_at_the_semiconductors_upper_and_lower_faces_from_the_field_in_its_middle_eV": [0.56, 0.32], "depth_of_the_deepest_atom_whose_bonding_differs_from_the_bulks_angstrom": 4.2, "k_mesh": [6, 4, 1], "largest_force_eV_per_angstrom": 0.098, "relaxation_settled": true, "thickest_mixed_layer_angstrom": 0.0, "contact_atoms": 55, "contact_atoms_over_3.6_angstrom_from_the_semiconductors": 42, "structure_from_the_learned_potential": {"lattice_angstrom": [[3.846, 3.846, 0.0], [-7.693, 3.846, 0.0], [1.075, 1.098, 35.248]], "species": ["Hf", "Hf", "Hf", "Hf", "Hf", "C", "C", "C", "C", "C", "Hf", "Hf", "Hf", "Hf", "Hf", "Si", "Si", "Si", "Si", "Si", "Si", "Si", "Si", "Si", "Si", "Si", "Si", "Si", "Si", "Si", "Si", "Si", "Si", "Si", "Si", "Si", "Si", "Si", "Si", "Si", "Si", "Si", "Si", "Si", "Si", "Si", "Si", "Si", "Si", "Si", "Si", "Si", "Si", "Si", "Si", "Si", "Si", "Si", "Si", "Si", "Hf", "Hf", "Hf", "Hf", "Hf", "C", "C", "C", "C", "C", "Hf", "Hf", "Hf", "Hf", "Hf", "C", "C", "C", "C", "C", "Hf", "Hf", "Hf", "Hf", "Hf", "C", "C", "C", "C", "C", "Hf", "Hf", "Hf", "Hf", "Hf", "C", "C", "C", "C", "C"], "cartesian_positions_angstrom": [[-1.073, 1.013, -13.329], [-0.29, 4.079, -13.319], [-5.685, 5.616, -13.331], [-2.602, 6.394, -13.338], [-3.374, 3.313, -13.329], [-1.574, 2.781, -11.88], [1.467, 3.581, -11.892], [-3.892, 5.095, -11.906], [-6.96, 4.345, -11.901], [-0.793, 5.884, -11.882], [-4.432, 6.913, -10.766], [0.216, 2.254, -10.652], [-2.098, 4.589, -10.754], [0.976, 5.38, -10.638], [-5.219, 3.797, -10.618], [-2.993, 6.03, -8.684], [-5.518, 5.778, -8.583], [0.647, 3.757, -8.37], [2.758, 4.876, -8.253], [-3.38, 3.633, -8.639], [-5.717, 3.802, -7.385], [-1.8, 2.996, -7.135], [-3.802, 3.791, -6.062], [3.797, 3.926, -6.194], [0.053, 3.864, -6.098], [-3.846, 5.77, -4.76], [0.0, 1.923, -4.76], [0.0, 5.77, -4.76], [-1.923, 1.923, -3.4], [-1.923, 5.77, -3.4], [1.923, 1.923, -3.4], [-1.923, 3.846, -2.04], [-5.77, 3.846, -2.04], [1.923, 3.846, -2.04], [3.846, 3.846, -0.68], [0.0, 3.846, -0.68], [-3.846, 3.846, -0.68], [0.0, 1.923, 0.68], [0.0, 5.77, 0.68], [-3.846, 5.77, 0.68], [-1.923, 5.77, 2.04], [1.923, 1.923, 2.04], [-1.923, 1.923, 2.04], [-5.77, 3.846, 3.4], [1.923, 3.846, 3.4], [-1.923, 3.846, 3.4], [0.0, 3.846, 4.76], [-3.846, 3.846, 4.76], [0.0, 0.0, 4.76], [-0.072, 5.779, 6.056], [-3.839, 5.775, 6.124], [0.042, 1.907, 6.183], [-2.016, 2.11, 7.41], [-1.926, 5.836, 7.513], [-5.674, 5.705, 7.698], [-2.272, 3.978, 8.893], [-5.146, 3.748, 8.954], [-0.079, 2.376, 9.128], [1.084, 4.601, 9.145], [-4.463, 7.192, 9.132], [-2.751, 6.285, 11.126], [-5.82, 5.535, 11.142], [-0.459, 3.96, 11.242], [-3.516, 3.161, 11.184], [-1.184, 0.91, 11.29], [-4.035, 4.978, 12.354], [-7.076, 4.198, 12.4], [-0.975, 5.758, 12.394], [1.348, 3.434, 12.436], [-1.749, 2.684, 12.449], [-5.316, 3.698, 13.812], [-4.542, 6.768, 13.834], [-2.252, 4.474, 13.832], [0.834, 5.238, 13.861], [0.079, 2.163, 13.866], [-5.838, 5.478, 15.154], [-2.765, 6.253, 15.15], [-0.465, 3.94, 15.162], [-1.228, 0.859, 15.161], [-3.539, 3.175, 15.156], [-1.748, 2.655, 16.534], [1.332, 3.424, 16.536], [-4.055, 4.962, 16.527], [-0.98, 5.733, 16.528], [-7.13, 4.192, 16.528], [0.037, 2.129, 17.881], [-4.578, 6.746, 17.88], [-2.271, 4.438, 17.88], [0.805, 5.207, 17.882], [-5.348, 3.67, 17.88], [-3.562, 3.147, 19.23], [-0.486, 3.92, 19.232], [-5.871, 5.457, 19.229], [-2.792, 6.226, 19.23], [-1.253, 0.84, 19.232], [-1.775, 2.625, 20.606], [1.3, 3.398, 20.606], [-4.082, 4.934, 20.605], [-1.005, 5.705, 20.603], [-7.159, 4.166, 20.602]]}, "structure_relaxed_in_r2scan": {"lattice_angstrom": [[3.846, 3.846, 0.0], [-7.693, 3.846, 0.0], [1.035, 1.175, 35.285]], "species": ["Hf", "Hf", "Hf", "Hf", "Hf", "C", "C", "C", "C", "C", "Hf", "Hf", "Hf", "Hf", "Hf", "Si", "Si", "Si", "Si", "Si", "Si", "Si", "Si", "Si", "Si", "Si", "Si", "Si", "Si", "Si", "Si", "Si", "Si", "Si", "Si", "Si", "Si", "Si", "Si", "Si", "Si", "Si", "Si", "Si", "Si", "Si", "Si", "Si", "Si", "Si", "Si", "Si", "Si", "Si", "Si", "Si", "Si", "Si", "Si", "Si", "Hf", "Hf", "Hf", "Hf", "Hf", "C", "C", "C", "C", "C", "Hf", "Hf", "Hf", "Hf", "Hf", "C", "C", "C", "C", "C", "Hf", "Hf", "Hf", "Hf", "Hf", "C", "C", "C", "C", "C", "Hf", "Hf", "Hf", "Hf", "Hf", "C", "C", "C", "C", "C"], "cartesian_positions_angstrom": [[-1.0, 0.942, -13.386], [-0.222, 4.018, -13.379], [-5.617, 5.551, -13.378], [-2.534, 6.332, -13.386], [-3.304, 3.254, -13.379], [-1.498, 2.73, -11.932], [1.546, 3.5, -11.938], [-3.822, 5.039, -11.959], [-6.892, 4.28, -11.942], [-0.727, 5.82, -11.937], [-4.347, 6.831, -10.804], [0.278, 2.181, -10.668], [-2.014, 4.526, -10.793], [1.049, 5.295, -10.712], [-5.148, 3.744, -10.632], [-2.939, 5.915, -8.696], [-5.438, 5.756, -8.613], [0.672, 3.757, -8.413], [2.781, 4.931, -8.242], [-3.291, 3.388, -8.778], [-5.69, 3.779, -7.442], [-1.946, 2.991, -7.002], [-3.888, 3.819, -5.987], [3.829, 3.922, -6.213], [-0.018, 3.868, -6.14], [-3.846, 5.77, -4.76], [0.0, 1.923, -4.76], [0.0, 5.77, -4.76], [-1.923, 1.923, -3.4], [-1.923, 5.77, -3.4], [1.923, 1.923, -3.4], [-1.923, 3.846, -2.04], [-5.77, 3.846, -2.04], [1.923, 3.846, -2.04], [3.846, 3.846, -0.68], [0.0, 3.846, -0.68], [-3.846, 3.846, -0.68], [0.0, 1.923, 0.68], [0.0, 5.77, 0.68], [-3.846, 5.77, 0.68], [-1.923, 5.77, 2.04], [1.923, 1.923, 2.04], [-1.923, 1.923, 2.04], [-5.77, 3.846, 3.4], [1.923, 3.846, 3.4], [-1.923, 3.846, 3.4], [0.0, 3.846, 4.76], [-3.846, 3.846, 4.76], [0.0, 0.0, 4.76], [-0.087, 5.785, 6.066], [-3.852, 5.778, 6.137], [0.047, 1.894, 6.17], [-2.007, 2.096, 7.38], [-1.95, 5.848, 7.538], [-5.699, 5.705, 7.706], [-2.236, 3.958, 8.915], [-5.07, 3.742, 8.979], [-0.093, 2.349, 9.175], [1.103, 4.638, 9.164], [-4.433, 7.191, 9.155], [-2.733, 6.271, 11.124], [-5.801, 5.526, 11.157], [-0.438, 3.96, 11.248], [-3.502, 3.174, 11.184], [-1.164, 0.903, 11.31], [-4.027, 4.98, 12.381], [-7.06, 4.198, 12.416], [-0.955, 5.759, 12.414], [1.362, 3.425, 12.464], [-1.728, 2.679, 12.472], [-5.303, 3.693, 13.837], [-4.53, 6.766, 13.862], [-2.238, 4.473, 13.856], [0.842, 5.24, 13.882], [0.089, 2.162, 13.892], [-5.823, 5.484, 15.168], [-2.75, 6.251, 15.16], [-0.446, 3.943, 15.176], [-1.21, 0.862, 15.172], [-3.523, 3.177, 15.169], [-1.731, 2.659, 16.549], [1.349, 3.427, 16.548], [-4.035, 4.965, 16.538], [-0.961, 5.737, 16.543], [-7.11, 4.196, 16.54], [0.058, 2.136, 17.888], [-4.558, 6.754, 17.886], [-2.249, 4.446, 17.884], [0.828, 5.215, 17.886], [-5.325, 3.676, 17.881], [-3.539, 3.157, 19.23], [-0.464, 3.928, 19.231], [-5.846, 5.465, 19.226], [-2.768, 6.235, 19.229], [-1.228, 0.847, 19.228], [-1.746, 2.64, 20.604], [1.328, 3.408, 20.606], [-4.055, 4.946, 20.605], [-0.978, 5.716, 20.597], [-7.133, 4.179, 20.597]]}}, {"contact_face": "(100)", "contact_strains_percent": [4.9, 4.9], "area_angstrom2": 59.2, "formula": "C24Hf32Si67", "electron_barrier_eV": 0.23, "hole_barrier_eV": 0.89, "interface_energy_J_per_m2": 1.24, "rough_electron_barriers_at_the_semiconductors_upper_and_lower_faces_from_the_field_in_its_middle_eV": [0.16, 0.29], "depth_of_the_deepest_atom_whose_bonding_differs_from_the_bulks_angstrom": 4.1, "k_mesh": [4, 4, 1], "largest_force_eV_per_angstrom": 0.042, "relaxation_settled": true, "thickest_mixed_layer_angstrom": 1.8, "contact_atoms": 56, "contact_atoms_over_3.6_angstrom_from_the_semiconductors": 34, "structure_from_the_learned_potential": {"lattice_angstrom": [[7.693, 0.0, 0.0], [0.0, 7.693, 0.0], [2.8, 1.436, 35.38]], "species": ["C", "C", "Hf", "Hf", "Hf", "C", "Hf", "Hf", "C", "C", "Hf", "Hf", "Hf", "Hf", "Hf", "C", "C", "Si", "Si", "Si", "Si", "Si", "Si", "Hf", "Si", "Si", "Si", "Si", "Si", "Si", "Si", "Si", "Si", "Si", "Si", "Si", "Si", "Si", "Si", "Si", "Si", "Si", "Si", "Si", "Si", "Si", "Si", "Si", "Si", "Si", "Si", "Si", "Si", "Si", "Si", "Si", "Si", "Si", "Si", "Si", "Si", "Si", "Si", "Si", "Si", "Si", "Si", "Si", "Si", "Si", "Si", "Si", "Si", "Si", "Si", "Si", "Si", "Si", "Si", "Si", "Si", "Hf", "Si", "Si", "Si", "Si", "Hf", "C", "Hf", "Hf", "Hf", "C", "Hf", "C", "Hf", "Hf", "Hf", "C", "Hf", "C", "C", "Hf", "C", "Hf", "C", "Hf", "C", "Hf", "C", "Hf", "C", "Hf", "C", "Hf", "C", "Hf", "C", "Hf", "C", "Hf", "C", "Hf", "C"], "cartesian_positions_angstrom": [[7.388, 2.087, -14.75], [4.312, 0.541, -14.695], [6.647, 7.503, -14.762], [2.019, 1.303, -14.755], [5.062, 2.832, -14.757], [1.248, 6.685, -14.666], [3.595, 5.918, -14.741], [0.458, 4.42, -14.746], [2.802, 3.626, -14.651], [5.852, 5.162, -14.649], [7.438, 2.282, -12.615], [4.241, 0.404, -12.516], [1.324, 6.495, -12.494], [2.724, 3.756, -12.481], [5.875, 5.196, -12.464], [0.488, 4.374, -12.336], [3.574, 5.909, -12.265], [6.672, 7.616, -11.988], [1.956, 1.297, -11.884], [5.092, 2.852, -11.662], [3.813, 6.349, -10.402], [7.694, 1.286, -10.099], [3.924, 1.482, -10.075], [0.154, 3.958, -10.123], [7.632, 6.615, -10.04], [5.692, 5.779, -8.986], [1.986, 5.852, -8.963], [1.966, 1.939, -8.839], [5.817, 1.855, -8.714], [1.938, 3.912, -7.54], [5.786, 3.873, -7.535], [1.91, 7.704, -7.457], [5.754, 7.617, -7.411], [3.861, 3.866, -6.149], [3.826, -0.01, -6.093], [0.013, 3.867, -6.14], [-0.003, -0.021, -6.101], [3.846, 5.77, -4.76], [3.846, 1.923, -4.76], [0.0, 5.77, -4.76], [0.0, 1.923, -4.76], [5.77, 1.923, -3.4], [5.77, 5.77, -3.4], [1.923, 1.923, -3.4], [1.923, 5.77, -3.4], [5.77, 3.846, -2.04], [5.77, 7.693, -2.04], [1.923, 3.846, -2.04], [1.923, 7.693, -2.04], [0.0, 0.0, -0.68], [0.0, 3.846, -0.68], [3.846, 0.0, -0.68], [3.846, 3.846, -0.68], [0.0, 1.923, 0.68], [0.0, 5.77, 0.68], [3.846, 1.923, 0.68], [3.846, 5.77, 0.68], [1.923, 5.77, 2.04], [1.923, 1.923, 2.04], [5.77, 5.77, 2.04], [5.77, 1.923, 2.04], [1.923, 7.693, 3.4], [1.923, 3.846, 3.4], [5.77, 7.693, 3.4], [5.77, 3.846, 3.4], [3.846, 3.846, 4.76], [3.846, 0.0, 4.76], [0.0, 3.846, 4.76], [0.0, 0.0, 4.76], [3.847, 5.742, 6.146], [3.819, 1.938, 6.155], [7.724, 5.774, 6.099], [7.676, 1.926, 6.085], [5.82, 5.669, 7.436], [5.759, 1.903, 7.47], [1.91, 5.792, 7.514], [1.875, 1.956, 7.489], [5.888, 7.556, 8.767], [1.526, 3.914, 8.853], [6.093, 3.883, 8.946], [1.94, 7.663, 8.974], [7.613, 1.728, 9.401], [3.997, 0.655, 9.844], [0.837, 6.574, 10.894], [2.634, 3.543, 10.866], [5.516, 5.096, 10.937], [0.155, 4.098, 11.549], [7.157, 1.929, 11.566], [4.942, 2.597, 11.623], [6.226, 7.524, 11.645], [3.272, 6.036, 11.681], [4.027, 0.458, 11.693], [1.763, 1.194, 11.749], [0.2, 4.287, 13.776], [5.596, 5.038, 13.876], [7.146, 1.982, 13.885], [2.513, 3.562, 13.885], [4.812, 2.763, 13.814], [0.907, 6.558, 13.895], [3.262, 5.83, 13.822], [6.355, 7.346, 13.837], [4.047, 0.473, 13.934], [1.739, 1.217, 13.872], [0.189, 4.28, 16.125], [4.047, 0.442, 16.151], [4.826, 2.754, 16.128], [0.96, 6.588, 16.104], [1.73, 1.213, 16.143], [5.583, 5.052, 16.099], [6.349, 7.366, 16.136], [2.502, 3.528, 16.083], [3.275, 5.837, 16.128], [7.122, 1.984, 16.128], [5.579, 5.065, 18.397], [1.737, 1.208, 18.413], [2.512, 3.531, 18.372], [6.36, 7.357, 18.419], [7.119, 1.976, 18.394], [3.274, 5.829, 18.402], [4.046, 0.437, 18.406], [0.189, 4.292, 18.416], [0.966, 6.595, 18.398], [4.814, 2.754, 18.412]]}, "structure_relaxed_in_r2scan": {"lattice_angstrom": [[7.693, 0.0, 0.0], [0.0, 7.693, 0.0], [2.813, 1.341, 35.514]], "species": ["C", "C", "Hf", "Hf", "Hf", "C", "Hf", "Hf", "C", "C", "Hf", "Hf", "Hf", "Hf", "Hf", "C", "C", "Si", "Si", "Si", "Si", "Si", "Si", "Hf", "Si", "Si", "Si", "Si", "Si", "Si", "Si", "Si", "Si", "Si", "Si", "Si", "Si", "Si", "Si", "Si", "Si", "Si", "Si", "Si", "Si", "Si", "Si", "Si", "Si", "Si", "Si", "Si", "Si", "Si", "Si", "Si", "Si", "Si", "Si", "Si", "Si", "Si", "Si", "Si", "Si", "Si", "Si", "Si", "Si", "Si", "Si", "Si", "Si", "Si", "Si", "Si", "Si", "Si", "Si", "Si", "Si", "Hf", "Si", "Si", "Si", "Si", "Hf", "C", "Hf", "Hf", "Hf", "C", "Hf", "C", "Hf", "Hf", "Hf", "C", "Hf", "C", "C", "Hf", "C", "Hf", "C", "Hf", "C", "Hf", "C", "Hf", "C", "Hf", "C", "Hf", "C", "Hf", "C", "Hf", "C", "Hf", "C", "Hf", "C"], "cartesian_positions_angstrom": [[7.364, 2.141, -14.825], [4.286, 0.602, -14.788], [6.619, 7.54, -14.832], [1.992, 1.367, -14.843], [5.037, 2.889, -14.842], [1.22, 6.735, -14.753], [3.558, 5.969, -14.823], [0.434, 4.46, -14.834], [2.763, 3.682, -14.732], [5.815, 5.207, -14.726], [7.395, 2.319, -12.688], [4.204, 0.484, -12.605], [1.271, 6.559, -12.59], [2.701, 3.82, -12.554], [5.831, 5.24, -12.538], [0.47, 4.428, -12.406], [3.527, 5.984, -12.353], [6.612, 7.646, -12.013], [1.928, 1.362, -11.964], [5.078, 2.917, -11.606], [3.804, 6.38, -10.474], [7.647, 1.276, -10.131], [3.904, 1.449, -10.085], [0.18, 3.947, -10.211], [7.672, 6.639, -10.085], [5.695, 5.769, -9.048], [2.011, 5.797, -8.967], [1.965, 1.967, -8.868], [5.784, 1.826, -8.714], [1.988, 3.895, -7.498], [5.801, 3.867, -7.556], [1.901, 7.695, -7.496], [5.757, 7.586, -7.418], [3.901, 3.858, -6.124], [3.816, -0.014, -6.112], [0.028, 3.87, -6.153], [0.002, -0.031, -6.104], [3.846, 5.77, -4.76], [3.846, 1.923, -4.76], [0.0, 5.77, -4.76], [0.0, 1.923, -4.76], [5.77, 1.923, -3.4], [5.77, 5.77, -3.4], [1.923, 1.923, -3.4], [1.923, 5.77, -3.4], [5.77, 3.846, -2.04], [5.77, 7.693, -2.04], [1.923, 3.846, -2.04], [1.923, 7.693, -2.04], [0.0, 0.0, -0.68], [0.0, 3.846, -0.68], [3.846, 0.0, -0.68], [3.846, 3.846, -0.68], [0.0, 1.923, 0.68], [0.0, 5.77, 0.68], [3.846, 1.923, 0.68], [3.846, 5.77, 0.68], [1.923, 5.77, 2.04], [1.923, 1.923, 2.04], [5.77, 5.77, 2.04], [5.77, 1.923, 2.04], [1.923, 7.693, 3.4], [1.923, 3.846, 3.4], [5.77, 7.693, 3.4], [5.77, 3.846, 3.4], [3.846, 3.846, 4.76], [3.846, 0.0, 4.76], [0.0, 3.846, 4.76], [0.0, 0.0, 4.76], [3.827, 5.751, 6.156], [3.832, 1.944, 6.132], [7.716, 5.781, 6.102], [7.673, 1.932, 6.09], [5.804, 5.692, 7.45], [5.748, 1.911, 7.478], [1.895, 5.852, 7.537], [1.902, 2.021, 7.452], [5.883, 7.584, 8.781], [1.579, 3.951, 8.854], [6.158, 3.937, 8.997], [1.926, 7.758, 8.975], [7.609, 1.786, 9.418], [3.993, 0.635, 9.891], [0.86, 6.516, 10.983], [2.596, 3.45, 10.877], [5.527, 5.031, 11.005], [0.151, 4.067, 11.63], [7.12, 1.886, 11.6], [4.905, 2.545, 11.694], [6.248, 7.465, 11.705], [3.264, 5.959, 11.722], [4.034, 0.394, 11.737], [1.728, 1.112, 11.782], [0.186, 4.229, 13.846], [5.58, 4.99, 13.948], [7.139, 1.931, 13.951], [2.493, 3.488, 13.946], [4.8, 2.705, 13.869], [0.902, 6.512, 13.961], [3.257, 5.775, 13.858], [6.342, 7.303, 13.887], [4.031, 0.415, 13.972], [1.715, 1.178, 13.922], [0.178, 4.235, 16.191], [4.031, 0.393, 16.194], [4.81, 2.701, 16.191], [0.952, 6.547, 16.155], [1.72, 1.165, 16.202], [5.567, 5.002, 16.149], [6.335, 7.323, 16.196], [2.491, 3.479, 16.135], [3.26, 5.786, 16.185], [7.106, 1.936, 16.179], [5.568, 5.023, 18.442], [1.722, 1.162, 18.481], [2.49, 3.483, 18.422], [6.341, 7.315, 18.476], [7.106, 1.927, 18.446], [3.257, 5.791, 18.46], [4.03, 0.387, 18.451], [0.178, 4.248, 18.478], [0.953, 6.549, 18.448], [4.801, 2.707, 18.473]]}}], "notes_on_the_results": {"notes": ["the chemical potentials given are in the middle of the range that the two crystals allow; the search could add or remove atoms at those, as if from a reservoir, and the interface energy includes what that gained; had the two crystals been their only source, with pure elements left over, the same cells would give about 2.4 J/m², or less if those elements reacted in turn", "in 1 of its 4 cells the two crystals have mixed, so the interface isn't abrupt: the barrier there is that of the mixed layer found, and not of the contact's own crystal and face, and the interface energy includes the heat of that reaction, as far as this thin cell and short search let it go"]}, "run_times": ["structure search with the learned potential PET-MAD, 4 runs (100 to 199 atoms): 363 to 882 s each on 16 vCPUs (AMD EPYC, Intel Xeon).", "r²SCAN relaxation in our DFT code, 4 runs (100 to 199 atoms): 118 to 687 s each on 16 vCPUs (AMD EPYC, Intel Xeon).", "r²SCAN single point in our DFT code (198 atoms): 831 s on 16 vCPUs (AMD EPYC).", "r²SCAN single point in our DFT code, 3 runs (100 to 199 atoms): 114 to 480 s each on 16 vCPUs (AMD EPYC, Intel Xeon)."]}